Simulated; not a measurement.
{"formula": "K2Hg3Sn2S8", "space_group": "Aea2", "property": "relaxed structure and ground state", "method": {"name": "SCAN", "program": "VASP 6.6.1", "in_general": "The crystal is relaxed with density functional theory in VASP, a plane-wave PAW code, using SCAN, a meta-GGA functional, with spin. DFT starts from a learned potential's guess (PET-MAD or PET-OMat) where that lies near the starting structure, and from the starting structure too where the guess goes far. A few collinear magnetic orders are tried wherever a moment survives, and the relaxation keeps the starting symmetry unless such an order lowers it. All this is at 0 K, for perfectly ordered crystals, without zero-point energy, spin–orbit coupling, a Hubbard U or long-range dispersion forces. VASP gives the energies, forces and stresses, and our own optimiser moves the atoms and the cell, with the stress corrected for the finite cutoff."}, "values": {"volume_Å3_per_atom": 28.07, "density_g_per_cm3": 4.63, "formation_energy_eV_per_atom": -0.627, "band_gap_eV": 1.66, "least_direct_gap_eV": 2.23, "magnetic_order": "none"}, "structure": {"cell": {"a": 19.679, "b": 10.048, "c": 8.518}, "sites": [["K", "8b", 0.121, 0.2087, 0], ["Hg", "4a", 0, 0, 0.3557], ["Hg", "8b", 0.2462, 0.4609, 0.18], ["Sn", "8b", 0.1339, 0.2144, 0.5007], ["S", "8b", 0.0288, 0.2258, 0.3499], ["S", "8b", 0.1272, 0.0139, 0.6575], ["S", "8b", 0.1338, 0.4148, 0.6581], ["S", "8b", 0.2304, 0.2123, 0.3398]], "relaxed_in": "SCAN", "starting_structure": "a measured one from the Crystallography Open Database", "before_relaxation": {"space_group": "Aea2", "cell": {"a": 19.563, "b": 9.853, "c": 8.467}, "sites": [["K", "8b", 0.1163, 0.2066, 0], ["Hg", "4a", 0, 0, 0.3543], ["Hg", "8b", 0.2452, 0.4607, 0.1953], ["Sn", "8b", 0.1332, 0.215, 0.5071], ["S", "8b", 0.0308, 0.2302, 0.3483], ["S", "8b", 0.125, 0.0108, 0.6609], ["S", "8b", 0.1328, 0.4167, 0.665], ["S", "8b", 0.233, 0.2126, 0.3537]]}}, "measured": ["Measured at an unlisted temperature: a = 19.563 Å, b = 9.853 Å and c = 8.467 Å (Liao et al., Journal of the American Chemical Society, 2003; COD 4114010). The relaxed volume is 3.2% larger. In the measured cell, the relaxed fractional coordinates put every atom within 0.11 Å of its measured place."], "notes_on_the_results": {"notes": ["Relaxed K₂Hg₃Sn₂S₈: space group Aea2, 30 atoms in the primitive cell, 28.07 Å³ per atom, 4.63 g/cm³", "Neighbours: K has 8 S at 3.23 to 3.61 Å [KS₈ triangular dodecahedron]. Hg1 has 4 S (2 at 2.34 and 2 at 3.24 Å, the nearest two 178° apart) [HgS₄, with angles of 86, 93, 117 and 178°; 2 more S at 3.59 Å]. Hg2 has 4 S (2 at 2.41, 1 at 2.86 and 1 at 2.91 Å, the nearest two 171° apart) [HgS₄, with angles of 89 to 171°]. Sn has 4 S (1 at 2.34, 2 at 2.42 and 1 at 2.44 Å) [SnS₄ tetrahedron, angles 105 to 113°]. S1 and S2 have 1 Hg at 2.34 to 2.41 Å, 1 Sn at 2.42 to 2.44 Å (Hg–S–Sn 99 to 100°) and 2 K at 3.28 to 3.52 Å. S3 has 2 Hg at 2.41 and 3.24 Å, 1 Sn at 2.42 Å and 2 K at 3.26 and 3.58 Å. S4 has 1 Sn at 2.34 Å, 2 Hg at 2.86 and 2.91 Å and 2 K at 3.23 and 3.61 Å. The shortest Hg–Sn distance is 3.62 Å and K–Hg 3.85 Å.", "Formation energy: −0.627 eV per atom, from bcc K (space group Im-3m), simple cubic Hg (space group Pm-3m; SCAN puts this form 1 meV per atom lower than α-Hg), grey Sn (space group Fd-3m) and orthorhombic S₈ (space group Fddd).", "Magnetism: no moments survive from a start with parallel spins.", "Band gap (SCAN): 1.66 eV, indirect, from the zone-boundary point k = (0, 1, 0) to Γ. The least direct gap is 2.23 eV, at Γ. Here k is in the reciprocal axes of the conventional cell."]}, "run_times": {"this_calculation": ["VASP, SCAN single point, 2 runs (30 atoms): 27 min (30 k-points) and 27 min (9 k-points, spin-polarised, light settings) on 16 vCPUs (Intel Xeon).", "The learned potential PET-OMat, finite-difference Hessian to precondition DFT's relaxation (30 atoms): 13 s on 4 vCPUs (AMD EPYC).", "VASP, SCAN relaxation (30 atoms, 9 k-points, 10 steps): 59 min on 16 vCPUs (Intel Xeon).", "VASP, SCAN single point with band energies (30 atoms, 16 k-points, bands at 43 k-points): 40 min on 16 vCPUs (AMD EPYC).", "Together these used 41 vCPU-hours."]}}